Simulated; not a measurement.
{"material": "amorphous Si₅₈H₄₂ at 1.839 g/cm³", "nominal_atomic_percent": {"H": 42.0, "Si": 58.0}, "how_its_cells_were_made": "Learned potentials (NEPs) cooled 6 melts of about 143 atoms (starting temperature 2100 to 2500 K) at 4.6 to 22 K/ps, at the stated density. Of several coolings of each, the amorphous one of lowest energy was annealed by the learned potential PET-MAD. The amorphous ones were 6 from NEP89. VASP, in r²SCAN+rVV10 without spin, then relaxed each glass's atoms at 0 K. Springs hindered gas molecules from forming while it was hot. The density is an input. So fast a quench leaves far more dangling bonds than a real film has, and the composition may really crystallise or unmix.", "cells": 6, "density": {"method": "It's an input.", "g_per_cm3": 1.84}, "pressure": {"method": "The static pressure at that density, in r²SCAN+rVV10 by our DFT code.", "known_error": "It was within 1.5 GPa of VASP's in 19 films. It depends on the quench, and isn't a prediction of a deposited film's stress.", "gpa": 1.9}, "thermal_conductivity": {"method": "Calculated by the harmonic theory of Allen and Feldman, in r²SCAN+rVV10 without spin, by our plane-wave PAW DFT code. That relaxed each cell's atoms again at its volume, to 0.003 eV/Å, and found its force constants by perturbation theory, at 500 eV and the k-point (¼, ¼, ¼). They were interpolated to 4×4×4 wavevectors, with the long-ranged forces of the Born charges. A mode's diffusivity sums its couplings to the others by the heat flux, and we gave that sum's delta function a Gaussian's standard deviation of 1.1 meV, which is four spacings of the lower half of the modes. The modes have Bose–Einstein statistics, and the structure is frozen at every temperature. Anharmonicity, the long free paths of sound waves, any electrons' heat and a film's interfaces are left out.", "known_error": "It failed its check, and can read far too low. For 17 films of silicon nitride, silicon and carbon at room temperature, it gave a median 0.7 of the measured value, and 0.4 to 1.0 for eight in ten. It told them apart no better than one constant does. Hydrogenated silicon came out at a third of the measured value, and a bulk diamond-like carbon at under a tenth. Three carbon films read 0.8 to 1.5 at room temperature, and 0.4 to 0.9 at 100 K.", "numerical_tests": "In tests on ten networks' cells, more k-points moved the value at 300 K by 1% or less, and the Born charges' forces by up to 3%. Twice the atoms raised silicon's by 11%. VASP's force constants, with our own sum, agreed within about 1% in one cell.", "at_300_k_w_per_m_k": 0.466, "its_standard_error_over_the_cells": 0.008, "by_cell_at_300_k_w_per_m_k": {"1": 0.458, "2": 0.497, "3": 0.46, "4": 0.441, "5": 0.469, "6": 0.472}, "thermal_diffusivity_at_300_k_mm2_per_s": 0.276, "by_temperature_w_per_m_k": {"100 K": 0.289, "150 K": 0.364, "200 K": 0.412, "250 K": 0.444, "300 K": 0.466, "400 K": 0.492, "500 K": 0.506, "600 K": 0.515}}, "minimum_thermal_conductivity": {"method": "Cahill and Pohl's formula, for comparison, with the speeds of sound from Voigt's averages of VASP's r²SCAN+rVV10 elastic constants. For those a learned potential proposed how the ions follow a strain.", "known_error": "For 17 films, the value at 300 K was a median 0.75 of the measured one, and 0.55 to 1.5 for eight in ten. It told them apart no better than one constant does.", "longitudinal_and_transverse_speeds_km_per_s": [5.82, 3.34], "at_300_k_w_per_m_k": 0.99, "at_high_temperature_w_per_m_k": 1.1}, "thermodynamics": {"method": "Our harmonic sums over the same r²SCAN+rVV10 modes of our DFT code, at constant volume.", "known_error": "They weren't checked against measurements. They leave out anharmonicity, expansion, the glass transition and the configurational entropy.", "heat_capacity_j_per_g_k": {"100 K": 0.345, "150 K": 0.531, "200 K": 0.693, "250 K": 0.82, "300 K": 0.917, "400 K": 1.05, "500 K": 1.13, "600 K": 1.19}, "vibrational_entropy_at_300_k_j_per_k_and_mole_of_atoms": 15.1, "zero_point_energy_mev_per_atom": 122.0}, "vibrations": {"method": "Our sums over the same harmonic r²SCAN+rVV10 modes and Allen–Feldman diffusivities of our DFT code, with the cells pooled. A participation ratio is 1 where all atoms share a mode's energy equally.", "known_error": "They weren't checked against measurements. In four cells of various glasses, VASP's wavenumbers agreed within about 5 cm⁻¹ (root mean square). So small a cell describes the lowest band poorly, and overstates a localised mode's participation ratio.", "columns": ["per cent of the modes", "their mean diffusivity in mm²/s", "per cent of the conductivity at 300 K", "their mean participation ratio at Γ", "per cent of the infrared intensity at Γ, by the Born charges of every cell"], "by_wavenumber_per_cm": {"0 to 100": [5.8, 0.787, 26.6, 0.29, 0.3], "100 to 200": [17.3, 0.423, 41.4, 0.35, 1.3], "200 to 300": [7.4, 0.236, 9.1, 0.24, 0.8], "300 to 400": [9.3, 0.205, 8.9, 0.28, 1.1], "400 to 500": [16.5, 0.123, 8.2, 0.28, 3.2], "500 to 600": [10.4, 0.066, 2.4, 0.14, 9.2], "600 to 700": [10.7, 0.098, 2.9, 0.1, 27.7], "700 to 800": [4.0, 0.04, 0.4, 0.05, 7.1], "800 to 900": [2.0, 0.013, 0.0, 0.04, 7.1], "900 to 1000": [2.5, 0.012, 0.0, 0.04, 4.3], "1000 to 1100": [0.1, 0.003, 0.0, 0.01, 0.6], "1400 to 1500": [0.1, 0.074, 0.0, 0.01, 6.5], "1800 to 1900": [0.1, 0.035, 0.0, 0.01, 2.6], "2000 to 2100": [0.4, 0.002, 0.0, 0.01, 1.5], "2100 to 2200": [9.2, 0.006, 0.0, 0.02, 18.8], "2200 to 2300": [4.1, 0.006, 0.0, 0.02, 5.0]}}, "dielectric_response": {"method": "Perturbation theory in r²SCAN+rVV10 by our DFT code, on a shifted 2×2×2 mesh, with the ions' part from the harmonic modes at Γ. One soft mode can dominate that part in a cell, so these are medians over every cell.", "known_error": "These weren't checked against measurements, and defect levels in a quenched cell's gap can inflate them. In 16 cells the electronic constant was a median 7% above that of a method in VASP, and the static one 11%.", "electronic_dielectric_constant": 8.4, "static_dielectric_constant": 10.1, "mean_born_charges_e": {"H": -0.55, "Si": 0.4}}, "run_times": ["r²SCAN+rVV10 relaxation, perturbation theory with a field and Allen–Feldman sums in our DFT code, 6 runs (142 to 143 atoms): 1,916 to 2,846 s each on 16 vCPUs (AMD EPYC)."]}